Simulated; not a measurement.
{"formula": "Na2BO2(OH)", "space_group": "Pnma", "property": "lattice thermal conductivity", "of": {"temperature_K": 600}, "method": {"name": "the phonons' Boltzmann equation with three-phonon, four-phonon and isotope scattering, and wave-like tunnelling between branches, on forces from r²SCAN", "program": "The DFT code, phono3py 4.13 and FourPhonon 1.3, with our own scripts for the force constants", "known_error": "In our tests near 300 K, some in PBEsol, crystals that were too anharmonic for this method or had imaginary modes came out at 0.3 to 4 times the measured value."}, "notes": ["An element's sites are numbered in the order in which the structure lists them.", "Wavevectors q are in the reciprocal axes of the conventional cell.", "The remaining notes are on the crystal's structure and ground state.", "The gap in r²SCAN is typically 20 to 30% too narrow, by our tests."], "caution": "Some of these results are doubtful; see the notes after them.", "values": {"conductivity_W_per_m_K": null}, "structure": {"cell": {"a": 8.583, "b": 3.459, "c": 9.826}, "sites": [["Na", "4c", 0.0704, 0.25, 0.1038], ["Na", "4c", 0.1732, 0.25, 0.4457], ["H", "4c", 0.4018, 0.25, 0.7713], ["B", "4c", 0.1366, 0.25, 0.7403], ["O", "4c", 0.1286, 0.25, 0.8782], ["O", "4c", 0.2698, 0.25, 0.6664], ["O", "4c", 0.4943, 0.25, 0.8373]], "relaxed_in": "r²SCAN", "starting_structure": "a measured one from the Crystallography Open Database"}, "ground_state": {"method": "r²SCAN", "program": "dft", "energy_above_hull_meV_per_atom": 0, "magnetic_order": "none"}, "notes_on_the_results": {"notes": ["The conductivity isn't settled, since the calculation gives its phonons a mean width of 14.8% of their frequencies, which is too wide for the method, whose limit is 8%. That width may be the method's error, since the crystal has stiff bonds, with phonons up to 2695 cm⁻¹, and where such bonds swing, as in a molecular ion, this method can overstate four-phonon scattering. Without four-phonon scattering, whose calculated rates are unsure once they are so high, the mean width would be 6.3%. The fitted force constants give no imaginary phonon.", "The solution itself came to 1.35 W/(m K), as a mean over directions. That and the figures below may be far off, and count as no values. In our tests, crystals that were too anharmonic mostly came out at 0.4 to 0.9 times their measured conductivities, but CuI at 4 times. The force constants were fitted to the forces in 50 randomly displaced supercells, with Born charges found by perturbation theory with r²SCAN.", "By direction, the solution came to 1.78 W/(m K) along a, 1.21 along b and 1.04 along c.", "The heat capacity is 3.20 MJ/(m³ K). In displacements as large as classical thermal motion's, the cubic forces are 22% of the harmonic ones. The strongest bonds set that figure, which says little of a loosely held atom. Over all the modes, most of which carry little heat, the phonons' widths are on average 14.8% of their frequencies, and would be 6.3% without four-phonon scattering. Four-phonon collisions make 42% of the scattering of those that carry the heat.", "Half of the heat is carried by phonons below 98 cm⁻¹, and nine tenths below 352, in a spectrum that reaches 2695 and whose widest gap runs from 1584 to 2519. Half is carried by free paths of over 0.77 nm, in modes that hold 3.0% of the heat capacity. Half is carried by phonons that are faster than 2.7 km/s, and half by those that live longer than 0.31 ps. These medians follow whichever modes still carry the heat, so more scattering can raise them.", "By frequency, in steps of 200 cm⁻¹ from zero, the shares of the heat are 76, 15, 1, 2, 0 and 1%, with 4% above 1200. By branch, counted from the lowest at each wavevector, the first 6 carry 17, 10, 11, 7, 5 and 2%, and the other 78 together 48%.", "These are the 8 modes with the largest shares of the heat on this mesh of 165 wavevectors, each with its number of equivalent wavevectors, its frequency, speed and lifetime, and their joint share: branch 2 at q = (1/5, 1/11, 0), ×4, 45 cm⁻¹, 3.9 km/s, 2.3 ps, 3.1%; branch 4 at q = (1/5, 0, 0), ×2, 58 cm⁻¹, 6.8 km/s, 1.5 ps, 3.0%; branch 3 at q = (0, 1/11, 0), ×2, 47 cm⁻¹, 5.2 km/s, 2.0 ps, 3.0%; branch 3 at q = (1/5, 0, 1/3), ×4, 59 cm⁻¹, 4.4 km/s, 0.96 ps, 2.2%; branch 1 at q = (1/5, 1/11, 1/3), ×8, 49 cm⁻¹, 4.4 km/s, 0.52 ps, 1.9%; branch 1 at q = (0, 1/11, 0), ×2, 11 cm⁻¹, 2.2 km/s, 7.3 ps, 1.9%; branch 1 at q = (1/5, 1/11, 0), ×4, 28 cm⁻¹, 3.2 km/s, 2.0 ps, 1.9%; branch 2 at q = (1/5, 0, 0), ×2, 28 cm⁻¹, 3.6 km/s, 2.8 ps, 1.6%. The modes nearest Γ also stand for the longer waves that the mesh misses, so their shares, and those of the lowest frequencies, depend on the mesh. The four-phonon rates are sampled at random, so the lifetime and share of a mode that is scattered mostly that way can be far off.", "It would be 48% higher without four-phonon scattering, 2% higher with one isotope of each element, and 1% lower by relaxation times, which treat every collision as resisting the flow. Tunnelling between modes gives 60% of it, or 0.80 W/(m K), which is left out of the shares of the heat above. Our own correction for the longest sound waves, which phono3py's mesh samples poorly, gives 3% of the conductivity. In grains of 100 nm, whose walls scatter every phonon, it is 1.33 W/(m K), or 99% as much. That includes 0.80 W/(m K) of tunnelling, which was calculated again with the walls' scattering added to the modes' widths. Of the heat in those grains, tunnelling aside, half is carried below 102 cm⁻¹ and nine tenths below 355, and the lowest three branches carry 37%. With tunnelling, the conductivity within such a grain is 1.76 W/(m K) along a, 1.19 along b and 1.04 along c. Tunnelling isn't calculated again for the mean values without four-phonon scattering and with one isotope of each element, but is held at 0.80 W/(m K).", "By the fitted force constants, the lowest optical mode at Γ is 28 cm⁻¹, moving the atoms mostly along b, with 62% of its kinetic energy on O (22% on O2 and 22% on O1) and 38% on Na (20% on Na1 and 18% on Na2); and the lowest mode of the waves that double the cell, at q = (0, 0, 1/2), is 14 cm⁻¹, moving the atoms mostly along b, with 52% of its kinetic energy on O (18% on O2 and 18% on O1) and 41% on Na (21% on Na1 and 21% on Na2). Under 40 cm⁻¹ the fit can be off by tens of cm⁻¹, and can hide a weak instability. A mode can be low because its atoms are heavy, so these shares needn't show which atom is held most loosely.", "At 600 K its phonons are strongly damped. Heat then also shifts their frequencies, which is left out, and can change the value by a third or more. The widths and the four-phonon share may be too high, and the conductivity too low, since the crystal has stiff bonds, with phonons up to 2695 cm⁻¹, and where such bonds swing, as in a molecular ion, this method can overstate four-phonon scattering. Hydrogen's zero-point motion is large, and its effect on the force constants is left out. In our test, r²SCAN gave LiH 1.5 times its measured conductivity, and NaH 3 times a pressed pellet's.", "In its harmonic spectrum, by frozen waves, a mode at Γ or on the zone's boundary is too soft, beside the calculation's noise, to be sure of its frequency or that it's real."]}, "run_times": {"this_property": ["Drawing of randomly displaced supercells: 3 s on 4 vCPUs (AMD EPYC).", "r²SCAN single point, 54 runs: from 7 s (140 atoms, 2 k-points) to 21 s (140 atoms, 2×2×2 k-mesh) on 16 vCPUs (AMD EPYC), summing to 9.4 min.", "r²SCAN DFPT permittivity and Born charges with their ground state (28 atoms, 32 k-points, further k-points of its own for the field's response): 15 s on 16 vCPUs (AMD EPYC).", "phono3py and FourPhonon, phonon Boltzmann transport with three-phonon scattering and randomly sampled four-phonon processes, after a fit of force constants to given forces (28 atoms, 165 three-phonon q-points): 4.6 min on 16 vCPUs (Intel Xeon).", "Together these used 3.8 vCPU-hours."]}}